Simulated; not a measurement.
{"formula": "SeOF2", "space_group": "Pca2_1", "property": "band gap", "method": {"name": "HSE06, without phonons or spin–orbit coupling, but for the values that name the coupling", "program": "dft", "known_error": "In our tests on crystals of molecules or rare-gas atoms, HSE06's gap was 2 to 4.6 eV narrower than our G₀W₀'s and 3.8 narrower than one measured band gap, though 0.3 above one edge of absorption."}, "structure": {"cell": {"a": 5.488, "b": 7.387, "c": 6.062}, "sites": [["Se", "4a", 0.0385, 0.1881, 0], ["O", "4a", 0.2529, 0.088, 0.1362], ["F", "4a", 0.1251, 0.7174, 0.7205], ["F", "4a", 0.1737, 0.3956, 0.9456]], "relaxed_in": "r²SCAN+rVV10", "starting_structure": "a measured one from the Crystallography Open Database"}, "values": {"band_gap_eV": 5.5, "gap_type": "direct", "valence_top_at": "Γ", "conduction_bottom_at": "Γ", "least_direct_gap_eV": 5.5, "band_gap_with_spin_orbit_eV": 5.48}, "ground_state": {"method": "r²SCAN+rVV10", "program": "dft", "energy_above_hull_meV_per_atom": 0, "band_gap_eV": 4.47, "magnetic_order": "none"}, "notes_on_the_results": {"notes": ["The gap with spin–orbit coupling is HSE06's, less the 0.02 eV that the coupling takes from the gap in r²SCAN on this structure.", "The remaining notes are on the crystal's structure and ground state.", "Its volume ends 7% smaller than in the measured structure from which it began. The calculation leaves out thermal and zero-point expansion."]}, "run_times": {"this_property": ["HSE06 single point (16 atoms, 24 k-points): 13 s on 16 vCPUs (AMD EPYC).", "r²SCAN single point, 2 runs (16 atoms): 10 s (36 k-points) and 20 s (160 k-points) on 4 vCPUs (AMD EPYC).", "r²SCAN single point with band energies (16 atoms, 36 k-points, bands at 72 k-points): 12 s on 16 vCPUs (AMD EPYC).", "r²SCAN single point with band energies (16 atoms, 36 k-points, bands at 4 k-points): 9 s on 4 vCPUs (AMD EPYC).", "r²SCAN+SOC single point with band energies (16 atoms, 36 k-points, with a search for the band edges over many further k-points): 41 s on 16 vCPUs (AMD EPYC).", "Together these used 20 vCPU-minutes.", "Of these, the runs added for a study of the band edges with spin–orbit coupling (methods run: r²SCAN, r²SCAN+SOC) used 17 vCPU-minutes.", "A calculation may also rest on runs that weren't added for it."]}}